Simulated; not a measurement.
{"conductor": "Mo (bcc)", "grain_boundary": "asymmetric 48.9° boundary (1 -4 0)/(-10 -2 7) (Σ51)", "guest": "O", "series": ["One O atom in each repeat of the asymmetric 48.9° boundary (1 -4 0)/(-10 -2 7) (Σ51) of Mo (bcc)"], "method_of_the_energies": "Plane-wave PAW DFT in our DFT code, at 0 K, without vibrations or spin–orbit coupling. The periodic cell has 257 atoms, and two boundaries about 17 Å apart, which an inversion makes alike. r²SCAN relaxed its atoms (to 0.015 eV/Å, on a coarser mesh, and without the program's test for saddles) and its third vector. The energies are single points on a mesh of 16 k-points in the whole zone, in a single layer along the normal, with a Gaussian smearing of 0.15 eV extrapolated to none, and with the search for lower electronic states on. Those in PBEsol and RPBE are on r²SCAN's structures, scaled evenly to each method's own bulk volume. The plane waves fade out smoothly around 540 eV in r²SCAN, 510 eV in PBEsol and 510 eV in RPBE. The segregation energy is the cost of moving the guest to the boundary from the perfect crystal, so a negative one favours the boundary. In the perfect crystal the guest has the lowest of 3 forms that r²SCAN relaxed, in holes that a learned potential proposed or in an atom's place. That cell is fixed, and has 144 sites and 64 k-points. Any of the host's atoms that are gained or lost count at the bulk's energy. The clean boundary has the same cutoffs and k-points.", "method_of_the_resistance": "Landauer transmission at zero bias between two semi-infinite perfect crystals, from plane-wave PAW DFT in our DFT code, in r²SCAN, PBEsol and LAK (the meta-GGA of Lebeda, Aschebrock and Kümmel), all on one structure. The junction's potential comes from a slab of 364 atoms, with about 15 Å or more of each crystal, k-points that span 38 Å or more, a Gaussian smearing of 0.1 eV and no search for lower electronic states. Each crystal's potential comes from a bulk run of its own. The plane waves fade out smoothly around 540 eV in r²SCAN, 510 eV in PBEsol and 570 eV in LAK. The conductance per area, G, is averaged over the electrons' energies at 300 K, with the atoms at rest, and is summed over 42 inequivalent k-points in r²SCAN, on a fixed mesh of 10×8. With G₁ and G₂ the perfect crystals' ballistic conductances, the specific resistance is 1/G − (1/G₁ + 1/G₂)/2, a formula that takes the arriving electrons' directions to be randomised. 1 fΩ m² is 10⁻¹⁵ Ω m². The junction is one boundary of the periodic cell, cut midway to the next on each side, and not relaxed again. The program's second, refined self-consistent run was left out.", "structure_found_by": "The clean boundary is the lowest that r²SCAN relaxed after a search on learned potentials. The learned potential PET-MAD relaxed one O atom in each of 209 of the boundary's holes, which gave 121 unlike sites that lie within 4 Å of its plane and beside a disturbed atom. This series takes that potential's three lowest, and others spread evenly over its ranks. This one was number 63 from the lowest, and r²SCAN relaxed it, with no annealing. The guests repeat with the cell.", "tests": "For three lone O and C atoms at such boundaries in Ru and Cu, finer meshes at the boundary changed the segregation energy by at most 0.025 eV (2.5%). A finer sum over k-points, with 15 Å of each crystal in place of 11, changed the added resistance by at most 3% of itself. Thicker grains weren't tested with a guest. Without one, grains about 1.7 times as thick changed the resistance by 7% in MoSi2, by 4% in Cu and by under 2% in seven other conductors. On 15 ordered grain boundaries in 11 conductors, 25 Å of each crystal in the slab changed the resistance by at most 0.5%. As a second code, SIESTA with TBtrans repeated 21 of our smaller general boundaries and faults in PBEsol, on the same structures and by the same formula. Of those, 9 had guests, and all were drawn at random. Our DFT code's whole resistance differed from SIESTA's by a median 0.9%, and by at most 19%.", "lab_check": "We found no usable measurement of what a known amount of an impurity adds to a boundary's resistance. On elemental metals' clean boundaries this method missed its lab check, as in earlier studies, since real polycrystals resisted up to several times as much. These energies haven't been compared with measurements.", "geometry": {"chosen": "At random, from the boundaries with unlike planes on the two sides that fit a small periodic cell, are turned by over 15° and lie over 10° from a symmetric one, leaving out those near Σ3 to Σ11. It stands for a general boundary, but isn't a draw from a real film's.", "lower grain": {"plane": "(1 -4 0)", "along_x": "[0 0 -1]"}, "upper grain": {"plane": "(-10 -2 7)", "along_x": "[-1 -2 -2]"}, "disorientation_deg": 48.9, "that_smallest_equivalent_rotation's_axis_from_the_boundary's_normal_deg": 46, "sigma": 51, "largest_strain_of_either_grain_in_the_plane_percent": 0.0, "r²SCAN_lattice_constants_A": [3.151, 3.151, 3.151]}, "guests_per_nm2": 0.81, "segregation_energy_eV": {"r²SCAN": -1.68, "PBEsol": -1.64, "RPBE": -1.65}, "resistance": {"r²SCAN": {"specific_resistance_fOhm_m2": 1.05, "conductance_per_fOhm_m2": 0.5342, "perfect_crystal's_ballistic_conductance_per_fOhm_m2": {"lower grain": 1.24, "upper grain": 1.18}, "percent_of_channels_reflected": {"lower grain": 57.0, "upper grain": 54.9}, "percent_that_must_reflect_for_want_of_a_channel_at_the_same_wavevector_of_this_cell": {"lower grain": 9.0, "upper grain": 4.0}, "change_in_the_resistance_on_every_other_k_point_percent": 0.9}, "PBEsol": {"specific_resistance_fOhm_m2": 1.01, "conductance_per_fOhm_m2": 0.5544, "perfect_crystal's_ballistic_conductance_per_fOhm_m2": {"lower grain": 1.28, "upper grain": 1.22}, "percent_of_channels_reflected": {"lower grain": 56.8, "upper grain": 54.6}, "percent_that_must_reflect_for_want_of_a_channel_at_the_same_wavevector_of_this_cell": {"lower grain": 9.0, "upper grain": 4.0}, "change_in_the_resistance_on_every_other_k_point_percent": 1.4}, "LAK": {"specific_resistance_fOhm_m2": 1.1, "conductance_per_fOhm_m2": 0.5117, "perfect_crystal's_ballistic_conductance_per_fOhm_m2": {"lower grain": 1.2, "upper grain": 1.14}, "percent_of_channels_reflected": {"lower grain": 57.2, "upper grain": 55.2}, "percent_that_must_reflect_for_want_of_a_channel_at_the_same_wavevector_of_this_cell": {"lower grain": 9.0, "upper grain": 4.0}, "change_in_the_resistance_on_every_other_k_point_percent": 0.6}}, "its_range_across_methods_as_percent_of_their_mean": 8.8, "resistivity_that_one_such_boundary_across_a_line_every_10_nm_would_add_uOhm_cm": {"r²SCAN": 10.5, "PBEsol": 10.1, "LAK": 11.0}, "the_clean_boundary": {"r²SCAN_energy_J_m2": 2.24, "specific_resistance_fOhm_m2": {"r²SCAN": 1.02, "PBEsol": 0.982, "LAK": 1.07}}, "added_resistance": {"fOhm_m2": {"r²SCAN": 0.028, "PBEsol": 0.024, "LAK": 0.032}, "as_percent_of_the_clean": {"r²SCAN": 2.8, "PBEsol": 2.4, "LAK": 3.0}, "agreement": "Every method has the resistance rise.", "fOhm_m2_on_every_other_k_point": {"r²SCAN": 0.031, "PBEsol": 0.025, "LAK": 0.033}}, "the_boundary": {"about": "In r²SCAN, against the perfect crystal with as many atoms. An atom is disturbed if its dozen or so nearest neighbours lie, as a root mean square, over 0.27 Å from their places on either side. Those counts, the distances and the holes are of the host's atoms alone. A guest's neighbours reach to 1.25 times its shortest bond to another element, allowing for the atoms' sizes.", "guests": [{"height_over_the_boundary's_plane_A": -0.5, "neighbours_A": [["Mo", 1.96], ["Mo", 1.97], ["Mo", 2.05], ["Mo", 2.06]], "Voronoi_volume_A3": 11.9, "Bader_charge_e": -1.23}], "the_guest_in_the_bulk": {"sort": "an added atom", "neighbours_A": [["Mo", 1.94], ["Mo", 1.94], ["Mo", 2.12], ["Mo", 2.2], ["Mo", 2.28], ["Mo", 2.42]], "Voronoi_volume_A3": 9.8, "Bader_charge_e": -1.28}, "farthest_that_a_host_atom_moved_A": 0.33, "with_the_guests": {"repeat's_area_A2": 122.8, "excess_volume_A3_per_A2": 0.32, "disturbed_atoms_per_nm2": 34.2, "thickness_of_their_layer_A": 6.3, "change_in_pairs_within_3.8_A_per_nm2": {"Mo–Mo": -12.2}, "shortest_distances_A": {"Mo–Mo": {"here": 2.45, "in_the_bulk": 2.73}}, "roomiest_hole's_distance_to_its_atoms_A": {"here": 2.26, "in_the_bulk": 1.76}}, "clean": {"repeat's_area_A2": 122.8, "excess_volume_A3_per_A2": 0.25, "disturbed_atoms_per_nm2": 34.2, "thickness_of_their_layer_A": 6.2, "change_in_pairs_within_3.8_A_per_nm2": {"Mo–Mo": -9.0}, "shortest_distances_A": {"Mo–Mo": {"here": 2.43, "in_the_bulk": 2.73}}, "roomiest_hole's_distance_to_its_atoms_A": {"here": 2.2, "in_the_bulk": 1.76}}}, "structure": {"repeat_in_the_plane_A": [[9.4523, 0.0, 0.0], [0.0, 12.991, 0.0]], "lower_crystal": {"fills_the_heights_below_A": 0.0, "vectors_A": [[-3.1508, 0.0, 0.0], [0.0, -12.991, 0.0], [1.5754, -4.9671, 0.3821]], "atoms_A": [["Mo", 5.514, 8.979, -0.191]]}, "atoms_between_A": [["Mo", 3.939, 4.014, 0.176], ["Mo", 7.09, 4.016, 0.189], ["Mo", 0.785, 4.014, 0.189], ["Mo", 8.663, 12.033, 0.574], ["Mo", 2.36, 12.035, 0.575], ["Mo", 5.511, 12.035, 0.582], ["Mo", 0.789, 7.07, 0.944], ["Mo", 3.941, 7.067, 0.952], ["Mo", 7.092, 7.063, 0.972], ["Mo", 2.362, 2.104, 1.333], ["Mo", 5.515, 2.103, 1.343], ["Mo", 8.664, 2.1, 1.351], ["Mo", 0.784, 10.125, 1.708], ["Mo", 3.935, 10.123, 1.711], ["Mo", 7.085, 10.118, 1.729], ["Mo", 2.369, 5.165, 2.082], ["Mo", 5.521, 5.157, 2.113], ["Mo", 8.668, 5.155, 2.128], ["Mo", 3.933, 0.187, 2.47], ["Mo", 7.087, 0.187, 2.48], ["Mo", 0.778, 0.191, 2.485], ["Mo", 8.668, 8.215, 2.869], ["Mo", 2.368, 8.218, 2.875], ["Mo", 5.521, 8.201, 2.899], ["Mo", 3.936, 3.256, 3.224], ["Mo", 0.78, 3.249, 3.241], ["Mo", 7.09, 3.256, 3.243], ["Mo", 8.658, 11.277, 3.62], ["Mo", 2.346, 11.274, 3.631], ["Mo", 5.503, 11.262, 3.632], ["Mo", 0.788, 6.313, 3.993], ["Mo", 3.96, 6.303, 4.016], ["Mo", 7.097, 6.297, 4.064], ["Mo", 5.514, 1.336, 4.379], ["Mo", 2.341, 1.34, 4.388], ["Mo", 8.653, 1.325, 4.428], ["Mo", 0.787, 9.373, 4.732], ["Mo", 3.923, 9.369, 4.76], ["Mo", 7.069, 9.343, 4.784], ["Mo", 2.369, 4.414, 5.067], ["Mo", 5.53, 4.428, 5.181], ["Mo", 8.658, 4.409, 5.208], ["Mo", 3.94, 12.406, 5.506], ["Mo", 0.762, 12.417, 5.516], ["Mo", 7.031, 12.419, 5.529], ["Mo", 2.418, 7.446, 5.902], ["Mo", 8.661, 7.456, 5.932], ["Mo", 5.565, 7.404, 6.013], ["Mo", 3.986, 2.477, 6.197], ["Mo", 7.065, 2.479, 6.228], ["Mo", 0.686, 2.521, 6.264], ["Mo", 8.599, 10.511, 6.574], ["Mo", 5.39, 10.479, 6.689], ["Mo", 2.334, 10.613, 6.731], ["Mo", 0.86, 5.642, 6.982], ["Mo", 3.983, 5.594, 7.116], ["Mo", 7.18, 5.512, 7.275], ["Mo", 2.689, 0.58, 7.397], ["Mo", 8.447, 0.479, 7.544], ["Mo", 5.46, 0.638, 7.594], ["Mo", 0.897, 8.624, 7.629], ["Mo", 3.953, 8.559, 7.753], ["Mo", 2.417, 3.587, 7.85], ["Mo", 7.044, 8.603, 7.899], ["Mo", 5.411, 3.587, 8.149], ["O", 0.832, 0.333, 8.218], ["Mo", 6.773, 11.516, 8.443], ["Mo", 7.876, 2.775, 8.734], ["Mo", 8.942, 7.156, 9.019], ["Mo", 9.107, 10.392, 9.142], ["Mo", 0.325, 4.663, 9.289], ["Mo", 1.015, 2.035, 9.363], ["Mo", 2.62, 7.021, 9.499], ["Mo", 1.745, 12.27, 9.613], ["Mo", 2.255, 9.752, 9.673], ["Mo", 3.78, 1.765, 9.838], ["Mo", 4.279, 12.103, 9.853], ["Mo", 5.366, 6.73, 9.976], ["Mo", 3.251, 4.482, 9.986], ["Mo", 4.921, 9.427, 10.039], ["Mo", 6.388, 1.337, 10.421], ["Mo", 5.892, 4.078, 10.567], ["Mo", 7.459, 9.018, 10.78], ["Mo", 6.991, 11.707, 10.88], ["Mo", 7.854, 6.22, 11.038], ["Mo", 8.461, 3.575, 11.188], ["Mo", 8.991, 0.926, 11.254], ["Mo", 0.601, 8.553, 11.433], ["Mo", 0.137, 11.275, 11.484], ["Mo", 1.097, 5.934, 11.575], ["Mo", 1.661, 3.235, 11.754], ["Mo", 2.227, 0.573, 11.847], ["Mo", 2.794, 10.853, 12.005], ["Mo", 3.275, 8.176, 12.027], ["Mo", 3.763, 5.587, 12.206], ["Mo", 4.297, 2.843, 12.353], ["Mo", 4.819, 0.204, 12.417], ["Mo", 5.348, 10.494, 12.572], ["Mo", 5.847, 7.839, 12.656], ["Mo", 6.367, 5.166, 12.894], ["Mo", 6.894, 2.458, 13.009], ["Mo", 7.436, 12.814, 13.157], ["Mo", 7.982, 10.085, 13.279], ["Mo", 8.483, 7.45, 13.364], ["Mo", 9.017, 4.754, 13.531], ["Mo", 0.099, 2.074, 13.643], ["Mo", 0.639, 12.398, 13.793], ["Mo", 1.168, 9.699, 13.891], ["Mo", 1.665, 7.056, 13.994], ["Mo", 2.192, 4.391, 14.138], ["Mo", 2.724, 1.712, 14.267], ["Mo", 3.26, 12.022, 14.382], ["Mo", 3.777, 9.337, 14.508], ["Mo", 4.288, 6.69, 14.632], ["Mo", 4.811, 4.014, 14.773], ["Mo", 5.336, 1.332, 14.908], ["Mo", 5.868, 11.646, 15.015], ["Mo", 6.388, 8.969, 15.139], ["Mo", 6.919, 6.305, 15.274], ["Mo", 7.445, 3.619, 15.421], ["Mo", 7.974, 0.948, 15.553], ["Mo", 8.499, 11.255, 15.67], ["Mo", 9.028, 8.583, 15.802], ["Mo", 0.096, 5.918, 15.922], ["Mo", 0.619, 3.243, 16.067], ["Mo", 1.151, 0.566, 16.187], ["Mo", 1.672, 10.877, 16.311], ["Mo", 2.199, 8.202, 16.431], ["Mo", 2.719, 5.532, 16.559]], "upper_crystal": {"fills_the_heights_above_A": 16.622, "vectors_A": [[9.4523, 0.0, 0.0], [0.0, 12.991, 0.0], [0.5251, -2.6746, 0.1274]], "atoms_A": [["Mo", 2.719, 5.532, 16.559]]}}, "run_times": ["relaxations of the guest in the boundary's holes, on the learned potential PET-MAD (257 atoms): 922 s on 32 vCPUs (AMD EPYC).", "r²SCAN relaxation of the boundary with its guest, in our DFT code (257 atoms): 18 s on one H200.", "r²SCAN single points of the grains' perfect crystals, in our DFT code, 2 runs (1 atoms): 8 to 14 s each on one H200.", "r²SCAN relaxation of the clean boundary, in our DFT code (255 atoms): 17 s on one H200.", "relaxations of the guest in the perfect crystal's holes, on the learned potential PET-MAD (145 atoms): 72 s on 32 vCPUs (AMD EPYC).", "r²SCAN relaxation of the guest in the perfect crystal, in our DFT code, 3 runs (144 to 145 atoms): 22 to 33 s each on one H200.", "r²SCAN single point of the perfect supercell, in our DFT code, 2 runs (144 atoms): 8 to 79 s each on one H200.", "r²SCAN single point of the guest in the perfect crystal, in our DFT code (145 atoms): 90 s on one H200.", "PBEsol relaxation of the bulk, in our DFT code (1 atoms): 7 s on 16 vCPUs (AMD EPYC).", "PBEsol single point of the guest in the perfect crystal, in our DFT code (145 atoms): 57 s on one H200.", "PBEsol single point of the perfect supercell, in our DFT code (144 atoms): 38 s on one H200.", "RPBE relaxation of the bulk, in our DFT code (1 atoms): 9 s on 16 vCPUs (AMD EPYC).", "RPBE single point of the guest in the perfect crystal, in our DFT code (145 atoms): 58 s on one H200.", "RPBE single point of the perfect supercell, in our DFT code (144 atoms): 38 s on one H200.", "r²SCAN single point of the bicrystal with its guests, in our DFT code (257 atoms): 132 s on one H200.", "PBEsol single point of the bicrystal with its guests, in our DFT code (257 atoms): 73 s on one H200.", "PBEsol single points of the grains' perfect crystals, in our DFT code (1 atoms): 10 s on one H200.", "RPBE single point of the bicrystal with its guests, in our DFT code (257 atoms): 82 s on one H200.", "RPBE single points of the grains' perfect crystals, in our DFT code (1 atoms): 11 s on one H200.", "r²SCAN single point of the bicrystal, in our DFT code (255 atoms): 132 s on one H200.", "PBEsol single point of the bicrystal, in our DFT code (255 atoms): 97 s on one H200.", "RPBE single point of the bicrystal, in our DFT code (255 atoms): 71 s on one H200.", "r²SCAN transmission in our DFT code, 2 runs (363 to 364 atoms): 371 to 380 s each on one H200.", "PBEsol transmission in our DFT code, 2 runs (363 to 364 atoms): 322 to 340 s each on one H200.", "LAK transmission in our DFT code, 2 runs (363 to 364 atoms): 389 to 398 s each on one H200.", "r²SCAN relaxation of the boundary with its guests taken out again, in our DFT code (255 atoms): 18 s on one H200."]}